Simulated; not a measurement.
{"formula": "SmEr3S6", "space_group": "P2_1/m", "property": "band gap under pressure", "method": {"name": "r²SCAN, from cells of slightly less and more volume with the shape and atoms relaxed, at 0 K", "program": "our DFT code", "known_error": "In our tests of r²SCAN on nine mostly stiff crystals without moments, the gap's dE/d ln V was on average 1.0 eV from the measured one and its dE/dP 7 meV per GPa, though a soft crystal's error per GPa can be many times that; none of those tests used our PAW files with 4f in the core."}, "notes": ["With 4f held in the core, the band edges are those of the other electrons, and the real crystal may have a 4f level between them.", "The remaining notes are on the crystal's structure and ground state.", "Sm and Er are calculated as trivalent, with their 4f electrons held in the core, so those moments and levels are left out. Their PAW files are pslibrary's, regenerated with an added f projector that was set by agreement with VASP.", "Sm's empty 4f level may really lie below the conduction band, and narrow the gap.", "The gap in r²SCAN is typically 20 to 30% too narrow, by our tests."], "structure": {"cell": {"a": 10.965, "b": 3.933, "c": 11.23, "beta": 108.84}, "sites": [["Sm", "2e", 0.0475, 0.25, 0.1938], ["Er", "2e", 0.1613, 0.25, 0.5858], ["Er", "2e", 0.4384, 0.25, 0.3324], ["Er", "2e", 0.681, 0.25, 0.0023], ["S", "2e", 0.1159, 0.25, 0.9633], ["S", "2e", 0.3955, 0.25, 0.56], ["S", "2e", 0.4775, 0.25, 0.1122], ["S", "2e", 0.738, 0.25, 0.7733], ["S", "2e", 0.8046, 0.25, 0.2511], ["S", "2e", 0.9183, 0.25, 0.5949]], "relaxed_in": "r²SCAN", "starting_structure": "a calculated one from the Materials Project"}, "values": {"gap_slope_with_pressure_meV_per_GPa": -37.9, "gap_slope_with_log_volume_eV": 3.02, "least_direct_gap_slope_with_log_volume_eV": 3.02, "hydrostatic_bulk_modulus_GPa": 79.8}, "ground_state": {"method": "r²SCAN", "program": "our DFT code", "energy_above_hull_meV_per_atom": 0, "band_gap_eV": 1.36, "magnetic_order_without_4f_moments": "none"}, "notes_on_the_results": {"notes": ["With 2% less and more volume (steps of 0.02 in ln V), and the shape and atoms relaxed, the pressure changes by +1.67 and −1.52 GPa, which is a bulk modulus of 79.8 GPa. Each 1% of volume changes a by 0.37%, b by 0.36% and c by 0.26%, and the angles too.", "The r²SCAN gap changes by −62 meV when squeezed and by +59 meV when stretched, so dE/d ln V is 3.02 eV and dE/dP is −37.9 meV per GPa.", "The gap stays direct, so the least direct gap has nearly the same slope."]}, "run_times": {"this_property": ["Our DFT code, r²SCAN relaxation in a fixed cell, 7 runs (20 atoms, 90 k-points): from 22 s (3 steps) to 42 s (4 steps) on 16 vCPUs (AMD EPYC), summing to 3.5 min.", "Our DFT code, r²SCAN single point with band energies, 3 runs (20 atoms, bands at 32 k-points): from 10 s to 19 s (both of those: 24 k-points) on 16 vCPUs (AMD EPYC), summing to 39 s.", "Together these used 67 vCPU-minutes."]}}